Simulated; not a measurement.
{"formula": "AgInSiS4", "space_group": "I-4", "property": "lattice thermal conductivity", "of": {"temperature_K": 300}, "method": {"name": "the phonons' Boltzmann equation with three-phonon, four-phonon and isotope scattering, and wave-like tunnelling between branches, on forces from r²SCAN", "program": "The DFT code, phono3py 4.13 and FourPhonon 1.3, with our own scripts for the force constants", "known_error": "In our test of r²SCAN near 300 K on 44 crystals that are bonded in three dimensions, it lay typically 13% above single crystals' measured values and 50% above polycrystals', and one in ten was off by a factor of 2."}, "notes": ["The crystal is taken as perfectly ordered, and any mixing of its elements on one kind of site, as in a solid solution, would usually lower the conductivity, and greatly if their masses differ widely.", "The conductivity is a mean over directions, for the perfect lattice as it is at 0 K, whether or not that survives to this temperature.", "The force constants were fitted to the forces in 206 randomly displaced supercells, with Born charges found by perturbation theory with r²SCAN.", "The strongest bonds set the cubic forces' share, which says little of a loosely held atom.", "The carriers' medians are weighted by the heat that each mode carries, and that of the free path needn't be the product of the other two. These medians follow whichever modes still carry the heat, so more scattering can raise them.", "Branches are counted from the lowest at each wavevector.", "The phonons' mesh has 1,694 wavevectors, and a listed mode's share of the heat is that of all its equivalent wavevectors together. The modes nearest Γ also stand for the longer waves that the mesh misses, so their shares, and those of the lowest frequencies, depend on the mesh. The four-phonon rates are sampled at random, so the lifetime and share of a mode that is scattered mostly that way can be far off.", "Tunnelling between branches is in the conductivity, and is left out of the shares of the heat and of the medians.", "Wavevectors q are in the reciprocal axes of the conventional cell.", "The remaining notes are on the crystal's structure and ground state.", "r²SCAN puts Cu's and Ag's filled d levels too high, so such a compound's gap is typically 0.6 to 1.1 eV too narrow, and can close."], "values": {"conductivity_W_per_m_K": 1.9, "conductivity_by_axis_W_per_m_K": {"a": 1.9, "b": 1.9, "c": 1.9}, "isotopically_pure_conductivity_W_per_m_K": 1.9, "conductivity_in_100_nm_grains_W_per_m_K": 1.1, "conductivity_by_axis_within_one_100_nm_grain_W_per_m_K": {"a": 1.1, "b": 1.1, "c": 1.1}, "frequency_below_which_heat_is_carried_in_100_nm_grains_cm-1": {"50%": 35, "90%": 83}, "percent_of_heat_by_the_lowest_three_branches_in_100_nm_grains": 79, "lattice_thermal_diffusivity_mm2_per_s": 1.2, "isochoric_heat_capacity_MJ_per_m3_K": 1.5, "heat_carriers": {"median_free_path_nm": 65, "median_speed_km_per_s": 1.8, "median_lifetime_ps": 26, "percent_of_heat_capacity_that_carries_half_the_heat": 0.37}, "frequency_below_which_heat_is_carried_cm-1": {"50%": 25, "90%": 70}, "percent_of_heat_by_frequency_cm-1": {"0 to 10": 4, "10 to 20": 37, "20 to 30": 21, "30 to 40": 17, "40 to 50": 7, "50 to 60": 1, "60 to 70": 2, "70 to 80": 3, "80 to 90": 3, "over 90": 4}, "percent_of_heat_by_branch": {"1": 38, "2": 26, "3": 24, "4": 1, "5": 2, "6": 6, "7 to 21": 3}, "modes_that_carry_the_most_heat": [{"branch": 3, "at": "q = (1/11, 0, 0)", "equivalent_wavevectors": 4, "frequency_cm-1": 19, "speed_km_per_s": 3.6, "lifetime_ps": 86, "percent_of_heat": 6.9}, {"branch": 3, "at": "q = (0, 0, 1/7)", "equivalent_wavevectors": 2, "frequency_cm-1": 19, "speed_km_per_s": 3.7, "lifetime_ps": 110, "percent_of_heat": 4.4}, {"branch": 1, "at": "q = (1/11, 0, 0)", "equivalent_wavevectors": 4, "frequency_cm-1": 8, "speed_km_per_s": 1.8, "lifetime_ps": 220, "percent_of_heat": 4.2}, {"branch": 2, "at": "q = (1/11, 0, 1/7)", "equivalent_wavevectors": 8, "frequency_cm-1": 17, "speed_km_per_s": 2.2, "lifetime_ps": 80, "percent_of_heat": 4.1}, {"branch": 1, "at": "q = (1/11, 0, 1/7)", "equivalent_wavevectors": 8, "frequency_cm-1": 11, "speed_km_per_s": 1.5, "lifetime_ps": 160, "percent_of_heat": 3.6}, {"branch": 3, "at": "q = (1/11, 0, 1/7)", "equivalent_wavevectors": 8, "frequency_cm-1": 28, "speed_km_per_s": 3.6, "lifetime_ps": 24, "percent_of_heat": 3.2}, {"branch": 1, "at": "q = (1/11, 1/11, 1/7)", "equivalent_wavevectors": 8, "frequency_cm-1": 14, "speed_km_per_s": 1.7, "lifetime_ps": 120, "percent_of_heat": 3.2}, {"branch": 2, "at": "q = (1/11, 0, 0)", "equivalent_wavevectors": 4, "frequency_cm-1": 12, "speed_km_per_s": 2.2, "lifetime_ps": 100, "percent_of_heat": 3.2}], "heat_capacity_weighted_anharmonic_linewidth_percent_of_frequency": 2.8, "cubic_forces_at_classical_thermal_displacements_percent_of_harmonic": 18, "four_phonon_percent_of_heat_carrying_phonons_scattering": 22, "tunnelling_percent_of_conductivity": 4}, "structure": {"cell": {"a": 5.912, "c": 9.697}, "sites": [["Ag", "2a", 0, 0, 0], ["In", "2b", 0, 0, 0.5], ["Si", "2c", 0, 0.5, 0.25], ["S", "8g", 0.2177, 0.2729, 0.3575]], "relaxed_in": "r²SCAN", "starting_structure": "a calculated one, made by putting other elements into a structure from the Materials Project or the Crystallography Open Database and relaxing it with the learned potential PET-OMat"}, "ground_state": {"method": "r²SCAN", "program": "dft", "energy_above_hull_meV_per_atom": 2, "magnetic_order": "none"}, "notes_on_the_results": {"notes": ["The conductivity would be 30% higher without four-phonon scattering, and 1% lower in the relaxation-time approximation.", "Our own correction for the longest sound waves, which phono3py's mesh samples poorly, gives 16% of the conductivity.", "The grains' walls are taken to scatter every phonon. The conductivity in grains includes 0.08 W/(m K) of tunnelling, which was calculated again with the walls' scattering added to the modes' widths. The values by axis within one grain include tunnelling.", "Tunnelling isn't calculated again for the mean values without four-phonon scattering and with one isotope of each element, but is held at 0.08 W/(m K).", "By the fitted force constants, the lowest optical mode at Γ is 54 cm⁻¹, moving the atoms mostly perpendicular to c, with 48% of its kinetic energy on Ag, 38% on S and 12% on In; and the lowest mode of the waves that double the cell, at q = (1/2, 0, 1/2), is 36 cm⁻¹, with 45% of its kinetic energy on Ag, 27% on In and 23% on S. Under 40 cm⁻¹ the fit can be off by tens of cm⁻¹, and can hide a weak instability. A mode can be low because its atoms are heavy, so these shares needn't show which atom is held most loosely.", "A separate calculation of its harmonic spectrum, by frozen waves, found no imaginary mode at its own wavevectors."]}, "run_times": {"this_property": ["Drawing of randomly displaced supercells: 1 s on 4 vCPUs (AMD EPYC).", "r²SCAN single point, 182 runs: from 9 s (21 atoms, 12 k-points) to 38 s (35 atoms, 9 k-points) on 4 vCPUs (AMD EPYC), summing to 61 min.", "r²SCAN single point, 28 runs: from 7 s (21 atoms, 32 k-points) to 12 s (35 atoms, 12 k-points) on 16 vCPUs (AMD EPYC), summing to 4.5 min.", "r²SCAN DFPT permittivity and Born charges with their ground state (7 atoms, 5×5×5 k-mesh, further k-points of its own for the field's response): 12 s on 16 vCPUs (AMD EPYC).", "phono3py and FourPhonon, phonon Boltzmann transport with three-phonon scattering and randomly sampled four-phonon processes, after a fit of force constants to given forces (7 atoms, 1,694 three-phonon q-points): 2.9 min on 16 vCPUs (AMD EPYC).", "Together these used 6.1 vCPU-hours."]}}